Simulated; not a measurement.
{"formula": "C8H6N2O4", "space_group": "C222_1", "property": "band gap under pressure", "method": {"name": "r²SCAN+rVV10, from cells of slightly less and more volume with the shape and atoms relaxed, at 0 K", "program": "dft", "known_error": "In our tests of r²SCAN on nine mostly stiff crystals without moments, the gap's dE/d ln V was on average 1.0 eV from the measured one and its dE/dP 7 meV per GPa, though a soft crystal's error per GPa can be many times that."}, "notes": ["Its molecules, chains or layers are only weakly bound to one another, so the modulus, and any slope per GPa, is rough.", "The remaining notes are on the crystal's structure and ground state.", "In a crystal of molecules, the gap in r²SCAN+rVV10 was typically 35 to 45% narrower than by G₀W₀ in our tests."], "caution": "The crystal's structure or ground state is in some doubt; see the notes after the results.", "structure": {"cell": {"a": 4.147, "b": 17.345, "c": 10.355}, "sites": [["C", "8c", 0.1086, 0.2108, 0.1986], ["C", "8c", 0.1115, 0.349, 0.199], ["C", "8c", 0.1161, 0.4891, 0.195], ["C", "8c", 0.2192, 0.2796, 0.1472], ["H", "8c", 0.1273, 0.0654, 0.4798], ["H", "8c", 0.1065, 0.2192, 0.5695], ["H", "8c", 0.1981, 0.1567, 0.1609], ["O", "8c", 0.0305, 0.0811, 0.5663], ["O", "8c", 0.2043, 0.4488, 0.8516], ["N", "8c", 0.2213, 0.4196, 0.1535]], "relaxed_in": "r²SCAN+rVV10", "starting_structure": "a measured one from the Crystallography Open Database"}, "values": {"gap_slope_with_pressure_meV_per_GPa": -104, "gap_slope_with_log_volume_eV": 1.7, "least_direct_gap_slope_with_log_volume_eV": 1.43, "hydrostatic_bulk_modulus_GPa": 16.4}, "ground_state": {"method": "r²SCAN+rVV10", "program": "dft", "energy_above_hull_meV_per_atom": 365, "band_gap_eV": 2.66, "magnetic_order": "none"}, "notes_on_the_results": {"notes": ["With 2% less and more volume (steps of 0.02 in ln V), and the shape and atoms relaxed, the pressure changes by +0.36 and −0.30 GPa, which is a bulk modulus of 16.4 GPa. Each 1% of volume changes a by 0.68%, b by 0.26% and c by 0.06%.", "The r²SCAN+rVV10 gap changes by −35 meV when squeezed and by +33 meV when stretched, so dE/d ln V is 1.70 eV and dE/dP is −103.6 meV per GPa.", "The least direct gap changes by −30 meV when squeezed and by +28 meV when stretched, so its dE/d ln V is 1.43 eV and its dE/dP is −87.5 meV per GPa.", "The remaining notes are on the crystal's structure and ground state.", "Its volume ends 5% smaller than in the measured structure from which it began. The calculation leaves out thermal and zero-point expansion.", "Another structure of this formula, a measured one (COD 2005476) in space group P-1, made of separate C₄H₃O₂N molecules, lies 113 meV per atom below the crystal."]}, "run_times": {"this_property": ["r²SCAN+rVV10 relaxation in a fixed cell, 8 runs (40 atoms, 120 k-points): from 11 s (1 step) to 37 s (7 steps) on 16 vCPUs, summing to 2.9 min.", "r²SCAN+rVV10 single point with band energies, 3 runs (40 atoms, 48 k-points, bands at 56 k-points): 12 to 21 s each on 16 vCPUs (AMD EPYC), summing to 48 s.", "Together these used 59 vCPU-minutes."]}}